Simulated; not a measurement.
{"formula": "CrBr3", "space_group": "R-3", "property": "relaxed structure and ground state", "method": {"name": "BEEF-vdW", "program": "VASP 6.6.1", "in_general": "The crystal is relaxed with density functional theory in VASP, a plane-wave PAW code, using BEEF-vdW, a nonlocal van der Waals functional that was trained on molecules, solids and surfaces, with spin. DFT starts from a learned potential's guess (PET-MAD or PET-OMat) where that lies near the starting structure, and from the starting structure too where the guess goes far. A few collinear magnetic orders are tried wherever a moment survives, and the relaxation keeps the starting symmetry unless such an order lowers it. All this is at 0 K, for perfectly ordered crystals, without zero-point energy, spin–orbit coupling or a Hubbard U. VASP gives the energies, forces and stresses, and our own optimiser moves the atoms and the cell, with the stress corrected for the finite cutoff.", "caveats": ["It is sometimes given in P3, a subgroup of this structure's R-3."]}, "caution": "Some of these results are doubtful; see the notes after them.", "values": {"volume_Å3_per_atom": 29.91, "density_g_per_cm3": 4.05, "formation_energy_eV_per_atom": -0.85, "band_gap_eV": 1.44, "least_direct_gap_eV": 1.5, "magnetic_order": "ferromagnetic", "net_spin_moment_μB_per_formula_unit": 3.0, "largest_atomic_spin_moment_μB": 2.91}, "structure": {"cell": {"a": 6.506, "c": 19.581}, "sites": [["Cr", "6c", 0, 0, 0.1665], ["Br", "18f", -0.0246, 0.3093, 0.0926]], "relaxed_in": "BEEF-vdW", "starting_structure": "a measured one from the Crystallography Open Database", "before_relaxation": {"space_group": "R-3", "cell": {"a": 6.26, "c": 18.2}, "sites": [["Cr", "6c", 0, 0, 0.1667], ["Br", "18f", 0, 0.3333, 0.0887]]}}, "measured": ["Measured at an unlisted temperature: a = 6.260 Å and c = 18.200 Å (Kongelige Norske Videnskapers Selskab, Forhandlinger 5, 42, 1932; COD 1010151). Cells that old were often given in kX units, and so may be 0.2% too short. The relaxed volume is 16.2% larger. In the measured cell, the relaxed fractional coordinates put every atom within 0.17 Å of its measured place."], "notes_on_the_results": {"notes": ["Relaxed CrBr₃: space group R-3, 8 atoms in the primitive cell, 29.91 Å³ per atom, 4.05 g/cm³", "Neighbours: Cr has 6 Br at 2.55 Å [CrBr₆ octahedron, angles 85 to 94°]. Br has 2 Cr at 2.55 Å (95° apart). The shortest Cr–Cr distance is 3.76 Å.", "The strongest bonds, judged by their lengths, form layers, and the shortest contact between those is Br–Br at 4.19 Å.", "DFT ends in this structure both from the starting structure and from a learned potential's guess.", "Formation energy: −0.850 eV per atom, from antiferromagnetic bcc Cr (space group Im-3m) and solid Br₂ (space group Cmce).", "Magnetism: undecided, since the lowest states are too close to rank with confidence. One has opposed spins and no net moment, and the results here are for another, which is ferromagnetic, with a net moment of 3.00 μB per formula unit (μ₀M = 0.292 T). The moments within atomic spheres, whose radii are about 0.4 of each atom's shortest bond and so grow with it, are Cr 2.91, Br −0.06 μB.", "This is the lowest state found from 14 collinear starts. On the structure relaxed from parallel spins, rougher runs with fewer k-points give the states these energies in meV per Cr, by the share of Cr–Cr pairs that are opposed: parallel, 0; none at 3.76 Å and 1/7 at 6.51 Å, +1.0; 1/3 at 3.76 Å and 4/7 at 6.51 Å, +8.8; 1/3 at 3.76 Å and 5/7 at 6.51 Å, +8.9; all at 3.76 Å and 1/7 at 6.51 Å, +19.5. With each relaxed and with the full k-points, the best other state lies 0.9 meV per Cr higher. The gap depends on the order: in BEEF-vdW and on the same k-points, the other state, with opposed spins and no net moment, has a gap that is 0.08 eV wider. The list leaves out further states, from +15.8 up.", "Band gap (BEEF-vdW): 1.44 eV, indirect, from the zone-boundary point k = (0.5, 0, 0.5) to a point near k = (0.16, 0.42, 0.95). Both edges belong to the majority spin. The least direct gap within one spin is 1.50 eV, at a point near k = (0.04, 0.53, 0.44). Here k is in the reciprocal axes of the conventional cell."]}, "run_times": {"this_calculation": ["VASP, BEEF-vdW single point, 10 runs (8 atoms, light settings): from 28 s (25 k-points, spin-polarised) to 2.3 min (128 k-points, spin-polarised) on 16 vCPUs, summing to 12 min.", "VASP, BEEF-vdW single point, 9 runs (16 atoms, spin-polarised, light settings): from 62 s (16 k-points) to 4.9 min (64 k-points) on 32 vCPUs, summing to 18 min.", "The learned potential PET-OMat, finite-difference Hessian to precondition DFT's relaxation, 6 runs: from 9 s to 12 s (both of those: 8 atoms) on 4 vCPUs, summing to 58 s.", "VASP, BEEF-vdW relaxation, 5 runs (8 atoms, spin-polarised): from 1.8 min (25 k-points, 3 steps) to 8.4 min (98 k-points, 3 steps) on 16 vCPUs, summing to 19 min.", "VASP, BEEF-vdW relaxation (16 atoms, 49 k-points, spin-polarised, 3 steps): 7.2 min on 32 vCPUs (AMD EPYC).", "VASP, BEEF-vdW single point with band energies (8 atoms, 98 k-points, bands at 156 k-points, spin-polarised): 6.5 min on 16 vCPUs (AMD EPYC).", "Together these used 23 vCPU-hours."]}}